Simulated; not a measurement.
{"formula": "Ta2AlC", "space_group": "P6_3/mmc", "property": "the optical frequencies, with the atoms that move in each", "method": {"name": "lattice dynamics at Γ, starting from the crystal as relaxed in LDA", "program": "our DFT code", "run_in": "LDA", "as_run": ["Our DFT code calculated the vibrations at Γ by perturbation theory in LDA, for the relaxed crystal."], "in_general": "The harmonic frequencies at the zone centre of the primitive cell are calculated in the ground state's own method and magnetic order, for a metal or an insulator. They leave out the longitudinal shift, anharmonicity and the rest of the zone, so they can't show that a crystal is stable. Against 15 or more crystals' measurements, r²SCAN's and HSE06's highest frequency was typically 2 or 3% off, more if soft. Our DFT code gives the force constants, or VASP the forces on displaced atoms, from which our own scripts take them. The scripts impose the crystal's symmetry and the acoustic sum rule, and find the modes."}, "notes": ["Our DFT code calculated the vibrations at Γ by perturbation theory in LDA, for the relaxed crystal."], "structure": {"cell": {"a": 3.049, "c": 13.748}, "sites": [["Ta", "4f", "1/3", "2/3", 0.5901], ["Al", "2c", "1/3", "2/3", 0.25], ["C", "2a", 0, 0, 0]], "relaxed_in": "LDA", "starting_structure": "a calculated one from the Materials Project"}, "values": {"lowest_optical_vibration_at_Γ_in_cm⁻¹": 65, "highest_vibration_at_Γ_without_the_longitudinal_shift_in_cm⁻¹": 691}, "notes_on_the_results": {"notes": ["Optical vibrations at Γ in cm⁻¹, each with the element that has the largest share of its kinetic energy: 65 (×2, 97% Ta), 96 (97% Ta), 121 (×2, 87% Ta), 137 (×2, 100% Ta), 171 (94% Ta), 190 (×2, 93% Al), 191 (×2, 87% Al), 198 (100% Ta), 342 (94% Al), 358 (93% Al), 667 (97% C), 668 (97% C), 691 (×2, 97% C), 691 (×2, 97% C).", "Each element's frequency in cm⁻¹, if one of its atoms moved in every primitive cell, all in step, with the other atoms held, as a root mean square over sites and directions: Ta 147, Al 247 and C 673. That leaves out the forces between an atom and its own copies, the nearest 3.0 Å away, so an atom that moved alone could be far faster. The root mean square of all the frequencies at Γ, with the three acoustic ones as zero, is 373 cm⁻¹."]}, "run_times": {"this_calculation": ["Our DFT code, LDA DFPT Γ-point phonons with their ground state (8 atoms, 1,024 k-points): 37 s on 16 vCPUs (AMD EPYC)."]}}